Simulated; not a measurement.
{"formula": "CsSmS2", "space_group": "R-3m", "property": "quasiparticle band gap", "method": {"name": "G₀W₀ from r²SCAN, without phonons or spin–orbit coupling", "program": "our DFT code", "known_error": "In our tests on six semiconductors with 4f electrons in the core, G₀W₀ from r²SCAN missed the measured optical gap by up to 0.5 eV, either way."}, "notes": ["The 4f electrons of Sm are held in the core, so this is the gap between the other bands, and any 4f level inside it is missed. There is no harder PAW file with that core, so every run has the usual one for Sm.", "Excitons absorb light below this gap: by some tens of meV in a covalent semiconductor, by up to several tenths of an eV in an oxide, and by 1 to 4 eV where molecular ions or separate groups, such as NO₂⁻ or VO₄³⁻, hold them.", "Our DFT code gives the quasiparticle levels, and our own scripts extrapolate them in plane waves and k-points and interpolate them onto a denser mesh of k-points.", "Coordinates of k are in the reciprocal axes of the conventional cell.", "The remaining notes are on the crystal's structure and ground state.", "Sm is calculated as trivalent, with its 4f electrons held in the core, so their moment and levels are left out. Its PAW file is pslibrary's, regenerated with an added f projector that was set by agreement with VASP.", "Sm's empty 4f level may really lie below the conduction band, and narrow the gap."], "structure": {"cell": {"a": 4.146, "c": 24.129}, "sites": [["Cs", "3a", 0, 0, 0], ["Sm", "3b", 0, 0, 0.5], ["S", "6c", 0, 0, 0.2288]], "relaxed_in": "r²SCAN+rVV10", "starting_structure": "a calculated one from the Materials Project"}, "values": {"band_gap_eV": 3.76, "gap_type": "indirect", "valence_top_at": "Γ", "conduction_bottom_at": "zone-boundary point k = (0, 0.5, 1)", "least_direct_gap_eV": 4.28, "least_direct_gap_at": "zone-boundary point k = (0, 0.5, 1)", "numerical_error_eV": 0.08, "quasiparticle_weight_at_valence_top": 0.77, "quasiparticle_weight_at_conduction_bottom": 0.82, "gap_between_the_same_states_in_r²SCAN_eV": 2.44, "gap_between_the_same_states_with_bare_exchange_eV": 9.0}, "ground_state": {"method": "r²SCAN+rVV10", "program": "our DFT code", "energy_above_hull_meV_per_atom": 0, "band_gap_eV": 2.39, "magnetic_order_without_4f_moments": "none"}, "notes_on_the_results": {"notes": ["G₀W₀ starts from r²SCAN without rVV10, whose gap on this structure is 2.44 eV.", "On 49 k-points, with the screening and the empty bands cut off at 100 eV, G₀W₀'s gap is an unconverged 3.51 eV. Extrapolating the mesh, from 32 and 49 points, changes that by +0.06 eV. Extrapolating the basis, by runs with harder PAW files and cutoffs of up to 400 eV on a coarser mesh, and by a remainder that is fitted to higher cutoffs in small cells, changes it by +0.19 eV. The numerical error is about ±0.08 eV, mostly from the k-mesh."]}, "run_times": {"this_property": ["Our DFT code, G₀W₀@r²SCAN quasiparticle energies with their ground state, 5 runs (4 atoms): from 9 s (4 k-points, 288 bands, 100 eV screening cutoff) to 20 s (4 k-points, 1,156 bands, 260 eV screening cutoff) on 4 vCPUs (Intel Xeon), summing to 72 s.", "Our DFT code, G₀W₀@r²SCAN quasiparticle energies with their ground state (4 atoms, 4 k-points, 2,191 bands, 400 eV screening cutoff): 17 s on 16 vCPUs (AMD EPYC).", "Our DFT code, r²SCAN+rVV10 single point with band energies (4 atoms, 100 k-points, bands at 11 k-points): 5 s on 4 vCPUs (Intel Xeon).", "Together these used 9.7 vCPU-minutes."]}}